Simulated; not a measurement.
{"formula": "BaZn2P2", "space_group": "I4/mmm", "property": "Seebeck coefficient against doping and temperature", "of": {"carriers": "holes"}, "method": {"name": "Boltzmann equation at a constant relaxation time, on r²SCAN's bands with spin–orbit coupling", "program": "The DFT code and BoltzTraP2 26.3.1", "known_error": "In our tests on six undoped semimetals at 300 K, it had the wrong sign in four, and missed the measured coefficients by 9 to 177 μV/K. In later tests with the DFT code on ScAs and WSi₂, whose bands overlap by over 1 eV, it had the right signs, and missed their small coefficients by up to 7 μV/K. In our tests on 18 doped crystals with gaps under 1 eV in r²SCAN, it missed 76 measured coefficients by 24 μV/K in the median, and nine in ten by under 100."}, "notes": ["BoltzTraP2 interpolated the bands from 167 k-points that symmetry leaves distinct, and misses further points near the edges by about 1 meV.", "The undoped values hang on the gap, and the coefficient above all on the assumption that electrons and holes have the same relaxation time.", "Each mass is that of one parabolic band with as many holes and the same conductivity or Seebeck coefficient. Those are of the holes alone, and count the undoped crystal's own among them.", "The values without an axis are for grains of all orientations side by side.", "While one sign of carrier conducts, the coefficient depends on how the relaxation time changes with energy, and not on its length. The second set of values has scattering in proportion to the density of states, which in doped crystals missed measurements by more, nearly always falling short, and sometimes had the wrong sign.", "Doping only moves the Fermi level in the static crystal's bands, which is crude at 10²¹ per cm³. Phonon drag and polarons are left out, and whether the crystal can be so doped or so heated isn't calculated.", "The remaining notes are on the crystal's structure and ground state.", "A real form can lie above another if it is made at high pressure or temperature. DFT can also misrank two forms, as r²SCAN puts rutile above anatase, and hcp Co above bcc."], "caution": "Some of these results are doubtful; see the notes after them.", "values": {"net_doping_per_cm3": [1e+18, 1e+19, 1e+20, 1e+21], "seebeck_coefficient_microvolt_per_K": {"300 K": [191, 208, 77, 51], "600 K": [-38, 120, 163, 103], "900 K": [-45, 7, 208, 145]}, "seebeck_coefficient_with_scattering_by_density_of_states_microvolt_per_K": {"300 K": [85, 147, 25, -2], "600 K": [-117, -12, 63, 10], "900 K": [-126, -110, 35, 32]}, "seebeck_coefficient_by_axis_microvolt_per_K": {"a": {"300 K": [-8, 214, 98, 60], "600 K": [-154, 9, 205, 120], "900 K": [-112, -68, 227, 164]}, "c": {"300 K": [350, 205, 63, 30], "600 K": [227, 246, 128, 62], "900 K": [173, 198, 183, 96]}}, "conductivity_over_relaxation_time_1e18_per_ohm_m_s": {"300 K": [0.11, 0.65, 5.0, 34], "600 K": [0.83, 0.91, 4.6, 33], "900 K": [2.4, 2.3, 4.4, 32]}, "conductivity_over_relaxation_time_by_axis_1e18_per_ohm_m_s": {"a": {"300 K": [0.071, 0.31, 2.8, 36], "600 K": [0.87, 0.72, 3.1, 35], "900 K": [2.7, 2.5, 3.7, 34]}, "c": {"300 K": [0.18, 1.3, 9.3, 31], "600 K": [0.76, 1.3, 7.5, 29], "900 K": [1.7, 1.9, 5.9, 27]}}, "undoped_seebeck_coefficient_microvolt_per_K": {"300 K": -59, "600 K": -58, "900 K": -50}, "undoped_seebeck_coefficient_with_scattering_by_density_of_states_microvolt_per_K": {"300 K": -131, "600 K": -126, "900 K": -127}, "undoped_seebeck_coefficient_by_axis_microvolt_per_K": {"a": {"300 K": -249, "600 K": -166, "900 K": -116}, "c": {"300 K": 325, "600 K": 218, "900 K": 169}}, "undoped_conductivity_over_relaxation_time_1e18_per_ohm_m_s": {"300 K": 0.091, "600 K": 0.85, "900 K": 2.4}, "undoped_conductivity_over_relaxation_time_by_axis_1e18_per_ohm_m_s": {"a": {"300 K": 0.091, "600 K": 0.92, "900 K": 2.8}, "c": {"300 K": 0.09, "600 K": 0.72, "900 K": 1.7}}, "undoped_carriers_of_each_sign_per_cm3": {"300 K": 5.5e+17, "600 K": 5.8e+18, "900 K": 1.8e+19}, "fermi_level_below_the_valence_band_top_eV": {"300 K": [-0.05, 0.01, 0.13, 0.36], "600 K": [-0.08, -0.04, 0.1, 0.34], "900 K": [-0.1, -0.08, 0.05, 0.31]}, "conductivity_mass_in_electron_masses": {"300 K": [0.42, 0.44, 0.57, 0.82], "600 K": [0.53, 0.54, 0.62, 0.86], "900 K": [0.65, 0.66, 0.7, 0.89]}, "seebeck_mass_in_electron_masses": {"300 K": [0.48, 0.49, 0.57, 1.7], "600 K": [0.61, 0.62, 0.76, 1.9], "900 K": [0.92, 0.93, 1.1, 1.9]}, "highest_power_factor_over_relaxation_time_1e10_W_per_m_K2_s": {"300 K": 8.9, "600 K": 35, "900 K": 67}, "doping_at_that_power_factor_per_cm3": {"300 K": 1e+21, "600 K": 1e+21, "900 K": 1e+21}, "seebeck_coefficient_at_that_power_factor_microvolt_per_K": {"300 K": 51, "600 K": 103, "900 K": 145}, "with_a_coefficient_of_at_least_100_microvolt_per_K": {"highest_power_factor_over_relaxation_time_1e10_W_per_m_K2_s": {"300 K": 3.3}, "doping_at_that_power_factor_per_cm3": {"300 K": 3e+19}, "seebeck_coefficient_at_that_power_factor_microvolt_per_K": {"300 K": 136}}, "gap_of_these_bands_eV": 0.13}, "structure": {"cell": {"a": 4.002, "c": 13.279}, "sites": [["Ba", "2a", 0, 0, 0], ["Zn", "4d", 0, 0.5, 0.25], ["P", "4e", 0, 0, 0.3586]], "relaxed_in": "r²SCAN", "starting_structure": "a measured one from the Crystallography Open Database"}, "ground_state": {"method": "r²SCAN", "program": "dft", "energy_above_hull_meV_per_atom": 25, "magnetic_order": "none"}, "notes_on_the_results": {"notes": ["The undoped crystal's own electrons and holes change the coefficient by 10 μV/K or more up to 10¹⁸ per cm³ at 300 K, up to 10¹⁹ at 600 K and up to 10²⁰ at 900 K, and the second set's often at heavier doping and lower temperature too. Those values, of which some even have their sign reversed, hang on the gap, and on giving electrons and holes the same relaxation time. r²SCAN usually makes a gap too narrow. HSE06 gives these bands a gap of 0.53 eV.", "The bands have a gap of 0.13 eV, against a gap of 0.14 eV without spin–orbit coupling. A narrow gap or an overlap can change much with the method, and these results with it.", "Within 0.3 eV of their top, the valence bands have maxima at Γ (one valley), at Γ (one valley, 0.19 eV lower) and at Γ (one valley, 0.26 eV lower).", "The highest power factor is sought among the dopings of 10¹⁷ to 10²¹ per cm³ that give the coefficient the carriers' own sign, and leave the Fermi level within 0.5 eV of the gap. At 300, 600 and 900 K it is still rising at one of those limits. At 300 K its coefficient is under 100 μV/K in size, so the carriers' own conduction of heat would leave a poor thermoelectric.", "The remaining notes are on the crystal's structure and ground state.", "The crystal lies 25 meV per atom above another structure of this formula, one built by analogy with a form of BaZn₂As₂, in space group Pnma.", "In r²SCAN, a gap as narrow as this crystal's is often half the real one, or less."]}, "run_times": {"this_property": ["r²SCAN+SOC single point with band energies, 2 runs (5 atoms, 147 k-points): 7 s (bands at 3 k-points) and 12 s (bands at 48 k-points) on 4 vCPUs (AMD EPYC).", "r²SCAN+SOC single point with band energies, 2 runs (5 atoms, 147 k-points): 6 s (bands at 60 k-points) and 11 s (bands at 88 k-points) on 16 vCPUs (AMD EPYC).", "BoltzTraP2, band interpolation and Boltzmann transport (5 atoms, 5 bands, 167 irreducible k-points): 14 s on 4 vCPUs (AMD EPYC).", "BoltzTraP2, band interpolation and search for valleys (5 atoms, 5 bands, 167 irreducible k-points): 9 s on 4 vCPUs (Intel Xeon).", "Together these used 7.3 vCPU-minutes."]}}